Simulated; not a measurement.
{"defect": "a vacancy of N", "passivant": "Cl", "place": "1.5 Å into the Al₀.₂₅Ga₀.₇₅N from interface 1, the Ga face, (0001), of Al₀.₂₅Ga₀.₇₅N under Al₂O₃", "stack": "Al₂O₃ on Al₀.₂₅Ga₀.₇₅N(0001)", "series": ["the passivants of one N vacancy (at N122, a vacancy of N) in a stack of Al₂O₃ on Al₀.₂₅Ga₀.₇₅N(0001), by the passivant"], "model": "The clean cell has 285 atoms and is 11.5 × 11.5 Å in the plane. It repeats 13 Å of Al₀.₂₅Ga₀.₇₅N and 11 Å of amorphous Al₂O₃, with no vacuum. The cell is a periodic stack of 13 Å of Al₀.₂₅Ga₀.₇₅N(0001), at GaN's r²SCAN lattice in the plane, and 11 Å of amorphous Al₂O₃, of about 3.2 g/cm³. The alloy's Al atoms lie at random, while its band edges are those of an ordered crystal. The channel's two faces have 12 N–Al, 10 Ga–O, 4 Al–O, 3 N–H and 1 Ga–H bonds. The film has just enough oxygen to close every shell. The learned potentials NEP89 and PET-MAD melted the film and cooled it over about 110 ps, with restraints that kept the faces' chosen bonds, the layers and a small dipole, and hindered its crystallising. It was chosen from several such quenches for a clean gap and a weak field in the channel, in r²SCAN, as Al₂O₃ on GaN(0001), whose elements were then changed. r²SCAN made and undid 24 defects in it, to let it settle, and relaxed its atoms and its period. A real interface has many local structures, and this is only one model. The disorder of so small a cell leaves a built-in field of about 0.6 V/nm in the film, in HSE06, which shifts its levels with depth. The Al₂O₃ has partly ordered, following the crystal, with its O in five planes, so it is no true glass, though its band edges are taken as the glass's.", "method": "Plane-wave PAW DFT in our DFT code, with waves that fade out about a cutoff of 510 eV and end at 561, the one k-point (¼, ¼, ¼) and 0.01 eV of Gaussian smearing. The meta-GGA r²SCAN and the screened hybrid HSE06 each relaxed all the atoms, at a fixed lattice. The learned potential PET-MAD, which knows no charge, relaxed 86 starts of the bare defect and 50 with the passivant, and proposed their forms. Rough neutral single points, and then the relaxed states' orbitals, suggested which charges could be stable with the Fermi level between about -0.2 and 5.2 eV on HSE06's scale below. No charge past ±4 was tried, nor past ±2 in a cell that differs from the clean one only by an O atom or an added H. r²SCAN relaxed the likeliest forms, and any that were built by rule, with the charge +3, +2, +1, 0, −1, −2, −3 or −4 when bare and +2, +1 or 0 with the passivant. In each charge that the bare defect or the passivated one held, it also relaxed any new form among the lowest two that another learned potential found from those forms and 32 or more distortions. For the bare and the passivated defect that search had two rounds, whose starts and forms are counted together, repeats included. The second had more and other distortions, and handed up to twice as many forms to r²SCAN. The search also started again from lower forms that other searches of this cell had reached. The bare defect's new moves were then tried in the passivated cell too. In the end, in the model of the images, one Gaussian and its dipole were replaced, unless that gave a lower energy, by three Gaussian charges of either sign, at the defect's centre and 4 Å above and below it, which add up to its own and are fitted to the far atoms' potential. The forms were then ranked again. HSE06 relaxed the lowest of them, and further starts. Each charge's lowest state was then solved again with a free spin and a search for lower electronic states. A charge counts only if it stays at the defect, and its periodic images are removed by this study's own solution of Komsa and Pasquarello's model for layered dielectrics. The single points are only of the charges that HSE06 holds. So small a cell can't show a shallow level. A layer's band edges are calculated apart, in the same functional on a k-mesh, and lined up by the potential at its inner atoms. They are the bulk material's, and lack a thin layer's confinement, though a monolayer's are those of the lone sheet. A crystal's have r²SCAN's shift from spin–orbit coupling, which nothing else has, and a glass's lie in the tails of its bands. No energy has vibrations or temperature.", "known_errors": "Against 10 measured activation energies of H₂'s reaction with dangling bonds and of the H's loss, with zero-point terms, HSE06 was 0.35 eV off on average (16% of their size). That missed our marks, but beat predicting no change between like cases. The others' mean misses were: HISS 0.36 eV (17%), r²SCAN 0.39 eV (18%). At the Si and Ge of a channel, its barriers counted from H₂ in the gas were on average 0.33 eV too low (21%), and its energies to free an H atom 0.48 eV too high (18%). Some of the measured barriers count from H₂ dissolved in the oxide, which could move that first error by 0.1 eV (6%) either way. Those are all in Si, SiGe, SiC or SiO₂, and no other material's, passivant's or step's energy was checked. r²SCAN's anharmonic X–H stretches were on average 2.6% from 12 measured ones, some of them on free surfaces. That failed our check, as it did no better between like cases than predicting no change. Against 10 measured levels of dangling bonds at Si and SiC under SiO₂, HSE06 was 0.58 eV off on average (28% of the gap). That failed our check, as it did no better between like cases than predicting no change. On Si its +1/0 levels were on average 0.31 eV too low (28%), and its 0/−1 levels 0.13 eV too high (12%). On SiC those of a C adatom over a second-layer C, which may not be the measured centre, were 2.01 eV too high (62%). On the hollow site, which was tried afterwards, its +1/0 level was 0.43 eV too low (13%), and its 0/−1 level 0.92 eV too high (28%). Against 46 measured levels of main-group defects in bulk crystals, placed in the middle of such stacks' channels, HSE06 gave a value for 43, and was 0.13 eV off on average (7% of the gap). That missed our marks, but beat predicting no change between like cases. Against 24 measured levels of transition metals placed likewise, HSE06 was 0.18 eV off on average (13% of the gap). That passed our check. Against 9 measured levels in insulators, which are less surely assigned, HSE06 gave a value for 7, and was 0.54 eV off on average (8% of the insulator's calculated gap), mostly too low. That missed our marks, but beat predicting no change between like cases. Against 36 measured valence offsets at insulators, HSE06 was 0.73 eV off on average (36% of their size), mostly too low. That missed our marks, but beat predicting no change between like cases. HSE06's isotropic hyperfine couplings were a median of 22% from 9 measured ones. That missed our marks, but beat predicting no change between like cases. This stack's HSE06 barrier for holes from Al₀.₂₅Ga₀.₇₅N into amorphous Al₂O₃, at its (0001) face, is 0.77 eV (77%) under the median of 2 laboratories' measurements. This stack's HSE06 barrier for electrons from Al₀.₂₅Ga₀.₇₅N into amorphous Al₂O₃, at its (0001) face, is 0.64 eV (30%) under one laboratory's measurement. A 4×4 k-mesh moved r²SCAN's formation energies of seven defects by up to 0.03 eV (about 1%) in a stack on Si that is 12 Å wide, and a Si vacancy's by 0.18 eV (about 5%) in one of 11 Å. The search for forms had one round unless the method says two, and it can miss a lower one, above all in a glass. After one round, a harder search put some charge over 0.1 eV lower in r²SCAN in 18 of 70 random defects, by 0.55 eV on average (19% of those formation energies) and up to 1.3. After two, a third round did so in 8 of 50 others, by 0.47 eV on average (23% of those formation energies) and up to 1.0. A state with fewer than two unpaired electrons had our DFT code's light search for lower electronic states, and its standard one lowered none of 180 such states. In 139 defects, VASP's r²SCAN levels on the same structures differed by 0.02 eV on average (0.8% of the first layer's HSE06 gap). In 73 cases drawn at random, a wider search from another seed found a passivated form over 0.1 eV lower in r²SCAN for 21, by up to 3.44 eV (74% of its binding energy). In 69 cases, VASP's r²SCAN binding energy on the same structures differed by 0.03 eV on average (0.5%).", "notes": ["Bare: In HSE06's charge +3, +2 and +1 a neighbouring O has moved into the vacant site and left its own, which makes another defect. So a level between such a charge and another joins two different defects.", "Bare: In HSE06 these atoms have left their sites in the clean stack, by up to 2.6 Å: in charge +3, O181. The energies and levels of such a charge include that rearrangement.", "Bare: At a level outside the gap of Al₀.₂₅Ga₀.₇₅N, one of the two charges would in time give its carrier to those bands. It stays at the defect here, since this thin cell's gap is wider or its own atoms hold it."], "conventions": "Edges, levels and orbitals count from each functional's own valence edge of Al₀.₂₅Ga₀.₇₅N, where that layer comes nearest to the bare defect. A built-in field makes that edge vary with depth, which moves any energy that changes the charge. A binding energy is what it takes to remove the passivant, and a reaction energy is negative where passivation gives energy off. An energy at an edge or at mid-gap has the Fermi level there in Al₀.₂₅Ga₀.₇₅N, and each defect in its lowest held charge. Atoms keep their numbers in the clean stack, added ones follow those, and z runs across the layers. Each near atom is at its periodic image nearest the defect, so a bond may cross the cell's edge. An IAO charge is an atom's charge in our DFT code's intrinsic atomic orbitals.", "band_edges_eV": {"HSE06": {"Al₀.₂₅Ga₀.₇₅N": {"valence": 0.0, "conduction": 3.71}, "amorphous Al₂O₃": {"valence": -0.22, "conduction": 5.22}}, "HISS": {"Al₀.₂₅Ga₀.₇₅N": {"valence": 0.0, "conduction": 4.6}, "amorphous Al₂O₃": {"valence": -0.44, "conduction": 6.07}}, "TASK": {"Al₀.₂₅Ga₀.₇₅N": {"valence": 0.0, "conduction": 3.67}, "amorphous Al₂O₃": {"valence": -0.07, "conduction": 6.05}}, "r²SCAN": {"Al₀.₂₅Ga₀.₇₅N": {"valence": 0.0, "conduction": 2.89}, "amorphous Al₂O₃": {"valence": 0.03, "conduction": 4.41}}, "G₀W₀ from HSE06, in the bulk crystal, on HSE06's scale, with no like correction to the defect's levels": {"known_error": "G₀W₀'s edges aren't shown to be better than the hybrids'. It has no vertex terms or vibrations, its gap of Si is 1.41 eV, or 26% over the 1.12 measured at room temperature, and a start from r²SCAN made seven crystals' gaps 6 to 15% narrower.", "Al₀.₂₅Ga₀.₇₅N": {"valence": -0.83, "conduction": 3.65}}}, "binding_energy_eV": {"against a free Cl atom": {"with both in charge +2": {"HSE06": 2.54, "HISS": 2.77, "r²SCAN": 2.7}, "with both in charge +1": {"HSE06": 0.35, "HISS": 0.46, "r²SCAN": 0.63}, "with both in charge 0": {"HSE06": 1.15, "HISS": 1.28, "r²SCAN": 1.4}, "at the valence edge": {"HSE06": -0.26, "HISS": -0.53, "r²SCAN": 0.6}, "at mid-gap": {"HSE06": 1.6, "HISS": 1.77, "r²SCAN": 2.05}, "at the conduction edge": {"HSE06": 0.77, "HISS": 0.57, "r²SCAN": 0.83}}}, "reaction_energy_at_mid-gap_eV": {"exchanging atoms with Cl₂ molecules": {"HSE06": -0.29, "HISS": -0.56, "r²SCAN": -0.75}, "from HCl, giving off 1/2 H₂": {"HSE06": 0.69, "HISS": 0.46, "r²SCAN": 0.22}}, "effect on the gap of Al₀.₂₅Ga₀.₇₅N": {"bare, it has a deep level in the gap; with the passivant, it has a deep level in the gap": ["HSE06", "HISS", "TASK", "r²SCAN"]}, "lowest_held_charges_as_the_Fermi_level_rises_through_that_gap": {"bare": {"HSE06": ["+3", "+1", "−1"], "HISS": ["+3", "+1", "−1"], "TASK": ["+3", "+1", "−1"], "r²SCAN": ["+3", "+1"]}, "passivated": {"HSE06": ["+2", "0"], "HISS": ["+2", "0"], "TASK": ["+2", "0"], "r²SCAN": ["+2", "0"]}}, "charge_transition_levels_eV": {"bare": {"+3/+2, which are never the lowest together in HSE06": {"HSE06": 2.79, "HISS": 3.3, "TASK": 2.34, "r²SCAN": 2.1}, "+3/+1": {"HSE06": 2.12, "HISS": 2.62, "TASK": 1.69, "r²SCAN": 1.5}, "+2/+1, which are never the lowest together in HSE06": {"HSE06": 1.45, "HISS": 1.95, "TASK": 1.03, "r²SCAN": 0.91}, "+1/0, which are never the lowest together in HSE06": {"HSE06": 4.08, "HISS": 4.69, "TASK": 3.75, "r²SCAN": 3.46}, "+1/−1": {"HSE06": 3.71, "HISS": 4.28, "TASK": 3.37, "r²SCAN": 3.12}, "0/−1, which are never the lowest together in HSE06": {"HSE06": 3.33, "HISS": 3.88, "TASK": 2.98, "r²SCAN": 2.78}, "−1/−2": {"HSE06": 4.32, "HISS": 4.9, "TASK": 4.03, "r²SCAN": 3.65}, "−2/−3": {"HSE06": 4.36, "HISS": 4.94, "TASK": 4.02, "r²SCAN": 3.78}}, "passivated": {"+2/+1, which are never the lowest together in HSE06": {"HSE06": 3.64, "HISS": 4.26, "TASK": 3.35, "r²SCAN": 2.98}, "+2/0": {"HSE06": 3.46, "HISS": 4.06, "TASK": 3.17, "r²SCAN": 2.84}, "+1/0, which are never the lowest together in HSE06": {"HSE06": 3.28, "HISS": 3.87, "TASK": 2.99, "r²SCAN": 2.7}}}, "agreement_of_the_functionals": {"spread_of_the_binding_energy_at_mid-gap": "0.45 eV, or 28% of HSE06's binding energy", "all_give_the_reaction_with_the_elements_one_sign": true}, "bare_at_mid-gap_in_HSE06": [{"charge": "+3", "net_spin_moment_mu_B": 0, "atoms": [{"atom": "Al143", "bonds_angstrom": {"O158": 1.802, "N125": 1.873, "N129": 1.892, "O155": 1.925}, "bond_angles_degrees": [99.3, 107.4, 108.5, 109.1, 114.1, 117.5], "iao_charge": 1.2, "iao_charge_in_the_clean_stack": 1.15}, {"atom": "Ga140", "bonds_angstrom": {"N127": 1.9, "O152": 1.907, "N126": 1.917, "O155": 2.025}, "bond_angles_degrees": [93.1, 98.8, 107.1, 112.7, 112.9, 130.6], "iao_charge": 1.0, "iao_charge_in_the_clean_stack": 0.94}, {"atom": "Ga137", "bonds_angstrom": {"N121": 1.907, "N123": 1.91, "O181": 2.016, "O155": 2.025}, "bond_angles_degrees": [103.4, 105.1, 106.6, 107.0, 116.4, 118.9], "iao_charge": 0.99, "iao_charge_in_the_clean_stack": 0.92}, {"atom": "Ga107", "bonds_angstrom": {"N98": 1.906, "N95": 1.911, "N92": 1.914, "O155": 2.136}, "bond_angles_degrees": [102.2, 105.3, 107.4, 111.8, 113.4, 115.6], "iao_charge": 0.9, "iao_charge_in_the_clean_stack": 0.85}, {"atom": "O152", "bonds_angstrom": {"Al213": 1.813, "Al279": 1.854, "Ga140": 1.907}, "bond_angles_degrees": [93.5, 115.9, 147.7], "iao_charge": -0.84, "iao_charge_in_the_clean_stack": -0.83}, {"atom": "Al196", "bonds_angstrom": {"O153": 1.769, "O163": 1.791, "O234": 1.852, "O181": 1.863}, "bond_angles_degrees": [82.7, 96.2, 107.6, 109.5, 118.9, 137.9], "iao_charge": 1.39, "iao_charge_in_the_clean_stack": 1.34}, {"atom": "O155", "bonds_angstrom": {"Al143": 1.925, "Ga137": 2.025, "Ga140": 2.025, "Ga107": 2.136}, "bond_angles_degrees": [103.3, 107.2, 107.4, 109.9, 112.0, 116.1], "iao_charge": -0.73, "iao_charge_in_the_clean_stack": -0.85}, {"atom": "Al213", "bonds_angstrom": {"O212": 1.783, "O238": 1.789, "O181": 1.806, "O152": 1.813}, "bond_angles_degrees": [92.0, 107.4, 108.8, 110.8, 118.3, 119.3], "iao_charge": 1.33, "iao_charge_in_the_clean_stack": 1.33}], "distances_across_the_defect_angstrom": {"Ga140–Ga107": 3.26, "Ga140–Ga137": 3.26, "Al143–Ga140": 3.28, "Al143–Ga107": 3.33, "Ga137–Ga107": 3.35, "Al143–Ga137": 3.35}, "new_bonds_angstrom": {"Ga107–O155": 2.14, "Ga137–O155": 2.02, "Ga137–O181": 2.02, "Ga140–O152": 1.91, "Al143–O155": 1.93, "O152–Al279": 1.85, "O181–Al213": 1.81}, "broken_bonds_angstrom": {"Ga137–O152": 3.13, "O152–Al196": 4.64, "O155–Al213": 3.7, "O155–Al279": 4.58, "Al173–O263": 2.46, "O181–Al209": 4.66, "O181–Al252": 4.04, "Al182–O239": 2.9, "Al226–O260": 2.88}, "largest_move_of_a_host_atom_angstrom": {"within 5 Å": 2.94, "beyond": 0.69}, "included_correction_for_periodic_images_eV": 1.13}], "passivated_in_HSE06": [{"charge": "+2", "net_spin_moment_mu_B": 0, "atoms": [{"atom": "Cl286", "bonds_angstrom": {"Al143": 2.321, "Ga137": 2.343, "Ga107": 2.445, "Ga140": 2.455}, "bond_angles_degrees": [106.0, 106.6, 106.6, 110.8, 112.2, 114.1], "iao_charge": 0.04}, {"atom": "O155", "bonds_angstrom": {"Al279": 1.78, "Ga140": 1.788}, "bond_angles_degrees": [112.4], "iao_charge": -0.85, "iao_charge_in_the_clean_stack": -0.85}, {"atom": "Al213", "bonds_angstrom": {"O212": 1.795, "O152": 1.802, "O238": 1.805, "O181": 1.81}, "bond_angles_degrees": [85.0, 105.3, 111.6, 112.0, 115.8, 122.3], "iao_charge": 1.34, "iao_charge_in_the_clean_stack": 1.33}, {"atom": "O181", "bonds_angstrom": {"Al213": 1.81, "Al196": 1.848, "Al252": 1.895}, "bond_angles_degrees": [97.1, 109.3, 124.5], "iao_charge": -0.89, "iao_charge_in_the_clean_stack": -0.89}, {"atom": "Al209", "bonds_angstrom": {"O217": 1.717, "O239": 1.75, "O233": 1.788, "O234": 1.834}, "bond_angles_degrees": [93.7, 94.4, 95.0, 109.9, 126.0, 129.0], "iao_charge": 1.36, "iao_charge_in_the_clean_stack": 1.32}], "new_bonds_angstrom": {"Ga107–Cl286": 2.44, "Ga137–Cl286": 2.34, "Ga140–Cl286": 2.45, "Al143–Cl286": 2.32, "O181–Al213": 1.81}, "broken_bonds_angstrom": {"O155–Al213": 2.78, "O181–Al209": 2.67}, "largest_move_of_a_host_atom_angstrom": {"within 5 Å": 0.84, "beyond": 0.49}, "included_correction_for_periodic_images_eV": 0.49, "near_atoms_angstrom": {"Cl286": [0.0, -0.02, -0.01], "Ga137": [-1.53, 1.62, 0.69], "Al143": [-0.45, -2.14, 0.8], "Ga140": [2.22, 0.74, 0.72], "Ga107": [0.03, 0.06, -2.45], "O155": [1.48, 1.01, 2.32], "O158": [-0.38, -1.64, 2.48], "N129": [0.92, -2.98, -0.13], "N125": [-2.11, -2.35, 0.02], "N121": [-3.11, 0.82, 0.0], "N126": [3.15, -0.69, -0.07], "N123": [-0.75, 3.15, -0.11], "N92": [-1.33, 1.37, -2.61], "N98": [-0.38, -1.77, -2.72], "N95": [1.82, 0.58, -2.7], "N127": [2.26, 2.42, -0.15], "O152": [-1.61, 1.6, 2.5], "Al213": [-0.66, 1.53, 4.03], "Al279": [2.17, 2.42, 3.16], "O212": [-0.4, -0.16, 4.57], "O238": [0.69, 2.68, 4.38], "Al196": [-2.98, 2.76, 3.23], "O181": [-2.12, 2.27, 4.8], "Al252": [-2.83, 1.06, 6.07], "O234": [-3.7, 4.31, 4.2], "Al209": [-3.56, 4.15, 6.03], "O239": [-3.44, 2.65, 6.92], "O217": [-2.67, 5.6, 6.22], "O233": [-5.16, 4.9, 6.33]}}, {"charge": "+1", "net_spin_moment_mu_B": 1, "atoms": [{"atom": "Cl286", "bonds_angstrom": {"Al143": 2.313, "Ga137": 2.358, "Ga107": 2.433, "Ga140": 2.547}, "bond_angles_degrees": [106.3, 107.2, 108.0, 110.2, 111.5, 113.8], "iao_charge": 0.03}, {"atom": "Ga140", "bonds_angstrom": {"N127": 1.997, "O155": 2.029, "N126": 2.03, "Cl286": 2.547}, "bond_angles_degrees": [81.2, 89.5, 91.4, 93.4, 108.7, 156.6], "iao_charge": 0.61, "iao_charge_in_the_clean_stack": 0.94}], "new_bonds_angstrom": {"Ga107–Cl286": 2.43, "Ga137–Cl286": 2.36, "Ga140–Cl286": 2.55, "Al143–Cl286": 2.31}, "largest_move_of_a_host_atom_angstrom": {"within 5 Å": 0.73, "beyond": 0.3}, "hirshfeld_spins": {"Ga140": 0.39, "N126": 0.15, "O155": 0.11}, "hyperfine_couplings_MHz": [{"atom": "Ga140", "isotope": "Ga-69", "isotropic": 4321.0, "principal_values": [4263.0, 4283.1, 4416.8]}, {"atom": "O155", "isotope": "O-17", "isotropic": -152.1, "principal_values": [-184.3, -136.2, -135.7]}, {"atom": "N126", "isotope": "N-14", "isotropic": 82.7, "principal_values": [75.2, 75.6, 97.2]}, {"atom": "O160", "isotope": "O-17", "isotropic": -25.2, "principal_values": [-33.2, -21.2, -21.1]}], "localised_orbitals": [{"eV": 2.43, "spin": "up", "filling": 1.0, "share_on_the_near_atoms": 0.71, "largest_shares": {"Ga140": 0.39, "N126": 0.15, "O155": 0.11}}], "included_correction_for_periodic_images_eV": 0.13}, {"charge": "0", "net_spin_moment_mu_B": 0, "atoms": [{"atom": "Cl286", "bonds_angstrom": {"Al143": 2.308, "Ga137": 2.346, "Ga107": 2.386, "Ga140": 2.606}, "bond_angles_degrees": [97.1, 109.1, 109.2, 110.8, 113.5, 116.9], "iao_charge": 0.04}], "new_bonds_angstrom": {"Ga107–Cl286": 2.39, "Ga137–Cl286": 2.35, "Ga140–Cl286": 2.61, "Al143–Cl286": 2.31, "Al214–O238": 2.1}, "largest_move_of_a_host_atom_angstrom": {"within 5 Å": 0.94, "beyond": 0.59}, "localised_orbitals": [{"eV": 2.32, "spin": "both", "filling": 1.0, "share_on_the_near_atoms": 0.71, "largest_shares": {"Ga140": 0.37, "N126": 0.16, "O155": 0.11, "Al228": 0.06}}], "included_correction_for_periodic_images_eV": 0.0}], "higher_forms_with_the_passivant": {"charge +2": {"HSE06": [{"eV_higher": 0.19, "net_spin_moment_mu_B": 0, "new_bonds_angstrom": {"Ga107–Cl286": 2.48, "Ga137–Cl286": 2.37, "Ga140–Cl286": 2.41, "Al143–Cl286": 2.33}}], "r²SCAN": [{"eV_higher": 0.21, "net_spin_moment_mu_B": 0, "new_bonds_angstrom": {"Ga107–Cl286": 2.47, "Ga137–Cl286": 2.36, "Ga140–Cl286": 2.41, "Al143–Cl286": 2.33}}]}, "charge 0": {"r²SCAN": [{"eV_higher": 0.67, "net_spin_moment_mu_B": 0, "new_bonds_angstrom": {"Ga107–Cl286": 2.36, "Ga136–Ga137": 2.53, "Ga137–Al230": 2.74, "Ga137–Cl286": 2.58, "Ga140–Cl286": 2.35, "Al143–Cl286": 2.35}, "broken_bonds_angstrom": {"N123–Ga137": 3.35}}, {"eV_higher": 1.16, "net_spin_moment_mu_B": 0, "new_bonds_angstrom": {"Ga107–Cl286": 2.38, "Ga137–Al148": 2.49, "Ga137–Cl286": 2.64, "Ga140–Cl286": 2.42, "Al143–Cl286": 2.3, "O181–Al213": 1.83}, "broken_bonds_angstrom": {"O155–Al213": 2.94, "O181–Al209": 2.54}}]}}, "run_times": ["r²SCAN relaxation in our DFT code, 45 runs (284 to 285 atoms): 55 to 1,274 s each on 16 vCPUs (AMD EPYC, Intel Xeon).", "search of the defect's forms with the learned potential PET-MAD, 4 runs (284 to 285 atoms): 165 to 364 s each on 16 vCPUs (AMD EPYC, Intel Xeon).", "r²SCAN single point with a search for lower states in our DFT code, 8 runs (284 to 285 atoms): 111 to 306 s each on 16 vCPUs (AMD EPYC, Intel Xeon).", "r²SCAN rough single points on the proposed forms in our DFT code, 8 runs (284 to 285 atoms): 76 to 187 s each on 16 vCPUs (AMD EPYC, AMD EPYC 9755, Intel Xeon).", "relaxations with a learned potential, and not DFT, 20 runs (284 to 285 atoms): 7 to 21 s each on one shared H100.", "HSE06 relaxation in our DFT code (285 atoms): 322 s on 16 vCPUs (AMD EPYC).", "HSE06 single point with a search for lower states in our DFT code, 8 runs (284 to 285 atoms): 33 to 64 s each on one H200.", "HSE06 relaxation in our DFT code, 7 runs (284 atoms): 13 to 27 s each on one H200.", "r²SCAN relaxation in our DFT code, 19 runs (284 to 285 atoms): 10 to 30 s each on one H100.", "r²SCAN single point with a search for lower states in our DFT code, 6 runs (284 to 285 atoms): 12 to 21 s each on one H100.", "HSE06 relaxation in our DFT code, 6 runs (284 to 285 atoms): 18 to 37 s each on one H100.", "HSE06 single point with a search for lower states in our DFT code, 6 runs (284 to 285 atoms): 37 to 74 s each on one H100.", "HISS single point with a search for lower states in our DFT code, 4 runs (284 to 285 atoms): 58 to 98 s each on one H100.", "HISS single point with a search for lower states in our DFT code, 7 runs (284 to 285 atoms): 48 to 80 s each on one H200.", "TASK single point with a search for lower states in our DFT code, 4 runs (284 to 285 atoms): 15 to 21 s each on one H100.", "TASK single point with a search for lower states in our DFT code, 7 runs (284 to 285 atoms): 141 to 351 s each on 16 vCPUs (AMD EPYC, Intel Xeon)."]}